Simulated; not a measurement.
{"series": "Al(N(CH3)2)I* → Al(N(CH3)2)* + I*, on the clean faces of conductors", "what_changes": "the face", "about": "These values are gathered from the members' own records, and the series may have further members that aren't given here. A pair of members is compared in the methods that have both. The methods disagree on it if two put it in opposite orders, each by more than any stated margin, and it's otherwise too close to tell if one is within that margin. Signs are counted likewise. A percentage is null where the mean size is within the margin. Agreement between methods doesn't show that they're right.", "quantities": [{"quantity": "the reaction's energy, in eV", "methods_and_checks": ["Plane-wave PAW DFT. rev-vdW-DF2 made the structures and vibrations, from starts that learned potentials proposed, and r²SCAN+rVV10, optB88-vdW and RPBE are single points on those structures. optB88-vdW is close kin to rev-vdW-DF2, so their agreement shows little, and RPBE has no dispersion, so it binds large fragments too weakly. A star marks what is adsorbed. Each fragment is alone in its cell on a clean face, where a film that grows is crowded and rough. Energies are electronic, with no zero-point energy unless they say so. Against 9 binding energies of H, O and small molecules on Ru, Rh and Ir, derived from measurements, the mean absolute error was 0.33 eV (29% of the mean size) in rev-vdW-DF2, 0.49 (43%) in r²SCAN+rVV10, 0.33 (29%) in optB88-vdW and 0.29 (25%) in RPBE. In rev-vdW-DF2, all of them were too strong. RPBE's error is mostly that of NH₃ and two alkanes, which it binds too weakly or not at all. In rev-vdW-DF2, 7 differences between them of over 0.2 eV (0.61 on average) were 25% off, and 100% had the right sign. So rev-vdW-DF2 missed our pass mark (0.2 eV and 25%, with differences under 50% off and 85% right in sign). Trends between faces are barely tested. No measured case had a halogen, a precursor or a large ligand, or was on Mo or a compound. In all 26 whole reactions that were checked against tabulated enthalpies (of metal halides, carbonyls and RuO₄), all four methods put the way from the gaseous precursor to the film too far uphill, by a mean 1.6 to 1.9 eV a molecule (47% to 57% of the mean size). Their spread doesn't show this error, and how it's shared among the steps is unknown."], "members": [{"member": "Al₃Sc(111)", "rev-vdW-DF2": 0.12, "r²SCAN+rVV10": 0.05, "optB88-vdW": 0.18, "RPBE": -0.14}, {"member": "Al₃Ta(110)", "rev-vdW-DF2": 0.65, "r²SCAN+rVV10": 0.79, "optB88-vdW": 0.65, "RPBE": 0.61}, {"member": "Al₃Ti(110)", "rev-vdW-DF2": 0.78, "r²SCAN+rVV10": 0.85, "optB88-vdW": 0.81, "RPBE": 0.76}, {"member": "D0₂₃-ZrAl₃(110)", "rev-vdW-DF2": 0.33, "r²SCAN+rVV10": 0.31, "optB88-vdW": 0.36, "RPBE": 0.28}, {"member": "γ-TiAl(110)", "rev-vdW-DF2": 0.74, "r²SCAN+rVV10": 0.83, "optB88-vdW": 0.76, "RPBE": 0.73}, {"member": "η₂-CuAl(001)", "rev-vdW-DF2": 0.1, "r²SCAN+rVV10": 0.18, "optB88-vdW": 0.11, "RPBE": 0.22}, {"member": "θ-CuAl₂(001)", "rev-vdW-DF2": 0.41, "r²SCAN+rVV10": 0.4, "optB88-vdW": 0.56, "RPBE": 0.49}, {"member": "θ-CuAl₂(101)", "rev-vdW-DF2": 0.0, "r²SCAN+rVV10": -0.13, "optB88-vdW": 0.09, "RPBE": 0.05}], "agreement": {"margin": 0.05, "all methods but RPBE": {"on_each_member's_sign": {"agree": 6, "disagree": 1, "too_close_to_tell": 1}, "on_each_pair's_order": {"agree": 24, "disagree": 1, "too_close_to_tell": 3}}, "all methods": {"on_each_member's_sign": {"agree": 6, "disagree": 2}, "on_each_pair's_order": {"agree": 23, "disagree": 2, "too_close_to_tell": 3}}, "r²SCAN+rVV10 against rev-vdW-DF2": {"on_each_member's_sign": {"agree": 6, "disagree": 0, "too_close_to_tell": 2}, "on_each_pair's_order": {"agree": 25, "disagree": 0, "too_close_to_tell": 3}, "mean_difference": 0.0187, "mean_absolute_difference_as_percent_of_the_mean_size": 19.5, "mean_absolute_difference_in_changes_between_members_as_percent_of_their_mean_size": 29.7}, "optB88-vdW against rev-vdW-DF2": {"on_each_member's_sign": {"agree": 7, "disagree": 0, "too_close_to_tell": 1}, "on_each_pair's_order": {"agree": 25, "disagree": 0, "too_close_to_tell": 3}, "mean_difference": 0.0488, "mean_absolute_difference_as_percent_of_the_mean_size": 12.5, "mean_absolute_difference_in_changes_between_members_as_percent_of_their_mean_size": 15.2}, "RPBE against rev-vdW-DF2": {"on_each_member's_sign": {"agree": 6, "disagree": 1, "too_close_to_tell": 1}, "on_each_pair's_order": {"agree": 25, "disagree": 1, "too_close_to_tell": 2}, "mean_difference": -0.0163, "mean_absolute_difference_as_percent_of_the_mean_size": 20.1, "mean_absolute_difference_in_changes_between_members_as_percent_of_their_mean_size": 34.8}}}, {"quantity": "the barrier, as the rise from the reactants to the highest of them, the top and the products, in eV", "methods_and_checks": ["Plane-wave PAW DFT. rev-vdW-DF2 made the structures and vibrations, from starts that learned potentials proposed, and r²SCAN+rVV10, optB88-vdW and RPBE are single points on those structures. optB88-vdW is close kin to rev-vdW-DF2, so their agreement shows little, and RPBE has no dispersion, so it binds large fragments too weakly. A star marks what is adsorbed. Each fragment is alone in its cell on a clean face, where a film that grows is crowded and rough. Energies are electronic, with no zero-point energy unless they say so. Against 15 barriers of small molecules on Ru, Rh, Ir and NiAl, derived from measurements (three are those of functionals that match molecular beams, one of them RPBE), the mean absolute error was 0.41 eV (46% of the mean size) in rev-vdW-DF2, 0.50 (55%) in r²SCAN+rVV10, 0.35 (39%) in optB88-vdW and 0.16 (18%) in RPBE. On average rev-vdW-DF2 put the 7 from the gas 0.56 eV (77%) too low, the 5 splittings on the surface 0.29 eV (31%) too low and the 3 recombinations 0.28 eV (22%) too high. In rev-vdW-DF2, 29 differences between them of over 0.2 eV (0.87 on average) were 58% off, and 86% had the right sign. So rev-vdW-DF2 missed our pass mark (0.2 eV and 25%, with differences under 50% off and 85% right in sign). RPBE met it. Trends between faces are barely tested. No measured case had a halogen, a precursor or a large ligand, or was on Mo or a silicide. In all 26 whole reactions that were checked against tabulated enthalpies (of metal halides, carbonyls and RuO₄), all four methods put the way from the gaseous precursor to the film too far uphill, by a mean 1.6 to 1.9 eV a molecule (47% to 57% of the mean size). Their spread doesn't show this error, and how it's shared among the steps is unknown."], "members": [{"member": "Al₃Sc(111)", "rev-vdW-DF2": 0.29, "r²SCAN+rVV10": 0.32, "optB88-vdW": 0.32, "RPBE": 0.14}, {"member": "Al₃Ta(110)", "rev-vdW-DF2": 0.67, "r²SCAN+rVV10": 0.84, "optB88-vdW": 0.65, "RPBE": 0.65}, {"member": "Al₃Ti(110)", "r²SCAN+rVV10": 1.13, "RPBE": 0.95}, {"member": "D0₂₃-ZrAl₃(110)", "rev-vdW-DF2": 0.4, "r²SCAN+rVV10": 0.49, "optB88-vdW": 0.42, "RPBE": 0.42}, {"member": "γ-TiAl(110)", "note": "On a rigid slab the saddle has no imaginary mode, so its lowest one is left out of the rates.", "rev-vdW-DF2": 0.74, "r²SCAN+rVV10": 0.83, "optB88-vdW": 0.76, "RPBE": 0.79}, {"member": "η₂-CuAl(001)", "rev-vdW-DF2": 0.39, "r²SCAN+rVV10": 0.5, "optB88-vdW": 0.41, "RPBE": 0.49}, {"member": "θ-CuAl₂(001)", "note": "The top moves an atom of the slab by 0.77 Å, so it doesn't simply lie on the face as that was cut.", "rev-vdW-DF2": 0.57, "r²SCAN+rVV10": 0.61, "optB88-vdW": 0.6, "RPBE": 0.76}, {"member": "θ-CuAl₂(101)", "note": "The top moves an atom of the slab by 0.78 Å, so it doesn't simply lie on the face as that was cut.", "rev-vdW-DF2": 0.32, "r²SCAN+rVV10": 0.41, "optB88-vdW": 0.37, "RPBE": 0.33}]}]}